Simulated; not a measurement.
{"formula": "NdAuSb", "space_group": "P6_3/mmc", "property": "Bader charges", "method": {"name": "r²SCAN, with Bader's analysis of the density", "program": "our DFT code", "known_error": "In our tests on ten compounds of lanthanides with 4f in the core, our DFT code's charge on the lanthanide was 0.03 to 0.08 e higher than VASP's, and no other element's differed by more."}, "notes": ["Sites are numbered by element in the order of the structure's list, and are given only where an element's atoms differ by 0.05 e or more.", "A Bader charge is not an oxidation state: in a salt it's usually smaller, and in an alloy it also counts how the atoms share the space.", "Our own script averages the atoms' charges, and gives any maximum of the density on a bond between two like atoms of a non-metal or metalloid to those atoms.", "Electrons between the atoms, as in an electride, count as an atom's unless the density has a maximum there.", "The values leave out spin–orbit coupling.", "The remaining notes are on the crystal's structure and ground state.", "Nd is calculated as trivalent, with its 4f electrons held in the core, so their moment and levels are left out. Its PAW file is pslibrary's, regenerated with an added f projector that was set by agreement with VASP.", "The ground state's values with spin–orbit coupling are our DFT code's without it, plus the changes that VASP finds in r²SCAN, since our DFT code can't add it with our PAW files that hold 4f electrons in the core."], "caution": "The crystal's structure or ground state is in some doubt; see the notes after the results.", "structure": {"cell": {"a": 4.621, "c": 16.819}, "sites": [["Nd", "2a", 0, 0, 0], ["Nd", "2b", 0, 0, 0.25], ["Au", "4f", "1/3", "2/3", 0.1618], ["Sb", "4f", "1/3", "2/3", 0.6103]], "relaxed_in": "r²SCAN", "starting_structure": "a measured one from the Crystallography Open Database"}, "values": {"mean_charges_e": {"Nd": 1.63, "Au": -0.95, "Sb": -0.68}, "charges_of_unlike_sites_e": {"Nd1": 1.57, "Nd2": 1.68}, "mean_basin_volumes_Å3": {"Nd": 20.9, "Au": 25.5, "Sb": 31.4}}, "ground_state": {"method": "r²SCAN", "program": "our DFT code", "energy_above_hull_meV_per_atom": 2, "magnetic_order_without_4f_moments": "none"}, "notes_on_the_results": {"notes": ["The remaining notes are on the crystal's structure and ground state.", "The ground state's bands, in r²SCAN, touch or overlap only slightly, and that functional can close a real gap."]}, "run_times": {"this_property": ["Our DFT code, r²SCAN single point with Bader charges (12 atoms, 363 k-points): 36 s on 4 vCPUs (AMD EPYC)."]}}